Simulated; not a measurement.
{"formula": "Sb2S3", "space_group": "Pnma", "property": "refractive index and optical absorption", "method": {"name": "r²SCAN+rVV10 by independent particles, moved to HSE06's gap, without excitons, local fields, phonons or spin–orbit coupling", "program": "our DFT code", "known_error": "In our tests on 54 crystals with direct gaps over 1.2 eV, it missed the refractive index measured below the gap by 3% on average, while Abbe numbers were about a quarter too high, and absorption near the edge was often only half the measured."}, "notes": ["Local fields would lower the index and the absorption most for light polarised perpendicular to its chains. If p, d or f levels of Sb form a band edge, spin–orbit coupling mixes them, which can brighten a weak or forbidden transition, though not one that parity forbids, and can shrink the spread between polarisations.", "The onsets share the error of HSE06's gap. In our tests on 150 semiconductors to which it gave 1 to 4 eV, HSE06 missed the measured gap by 0.3 eV on average, and was up to about 1 eV too narrow in ionic ones.", "The remaining notes are on the crystal's structure and ground state.", "The gap in r²SCAN+rVV10 is typically 20 to 30% too narrow, by our tests."], "caution": "Some of these results are doubtful; see the notes after them.", "values": {"refractive_index_at_long_wavelengths": 3.37, "electronic_permittivity": 11.4, "refractive_index_at_589_nm": 4.17, "refractive_index_at_589_nm_by_polarisation": {"along a": 3.56, "along b": 4.53, "along c": 4.36}, "birefringence_at_long_wavelengths": 0.553, "birefringence_at_589_nm": 0.979, "abbe_number": null, "onset_of_direct_absorption_at_1_per_μm_eV": 1.98, "onset_above_band_gap_eV": 0.16, "onset_of_direct_absorption_at_10_per_μm_eV": 2.42, "direct_absorption_at_589_nm_per_μm": 5.8, "efficiency_of_an_ideal_solar_cell_0.5_μm_thick_by_direct_absorption_percent": 21.0}, "measured": ["Measured: electronic permittivity 9.5 (along c, 320 K, infrared reflectance).", "Measured: electronic permittivity 7.2 (orthorhombic, in the basal plane).", "Measured: electronic permittivity 7.2 (in the basal plane, 320 K, infrared reflectance).", "Measured: refractive index 4.46 (stibnite, at 589.3 nm, 293 K).", "Measured: refractive index 3.308 (at 1550 nm, crystalline state, ellipsometry).", "Measured: refractive index 4.49 (stibnite, at 589.3 nm, lower of two directional values).", "Measured: refractive index 4.49 (stibnite, single crystal, at 589 nm, smaller of two measured principal indices).", "Measured: size of the birefringence 0.37 (stibnite, single crystal, at 431 nm, difference of two measured principal indices).", "Measured: size of the birefringence 0.75 (stibnite, single crystal, at 589 nm, difference of two measured principal indices)."], "structure": {"cell": {"a": 11.479, "b": 3.842, "c": 11.214}, "sites": [["Sb", "4c", 0.0289, 0.25, 0.1732], ["Sb", "4c", 0.3526, 0.25, 0.965], ["S", "4c", 0.0496, 0.25, 0.6223], ["S", "4c", 0.2046, 0.25, 0.3091], ["S", "4c", 0.376, 0.25, 0.5608]], "relaxed_in": "r²SCAN+rVV10", "starting_structure": "a measured one from the Crystallography Open Database"}, "ground_state": {"method": "r²SCAN+rVV10", "program": "our DFT code", "energy_above_hull_meV_per_atom": 0, "magnetic_order": "none"}, "notes_on_the_results": {"notes": ["Every transition is moved up by 0.37 eV, which makes the least direct gap 1.97 eV, as in HSE06. The band gap in HSE06 is 1.82 eV, and without phonons nothing is absorbed between the two.", "The transition across r²SCAN+rVV10's least direct gap, at Γ, is forbidden or nearly so: its Kane energy 2|p|²/m is under 0.01 eV. The first transition at that point whose mean Kane energy is 1 eV or more lies 0.19 eV higher.", "Some polarisation reaches 1 per μm at 1.97 eV, and at 2.08 eV all of them do, a spread of 0.11 eV. By axis, it is first reached at 1.97 eV along a, 2.08 eV along b and 1.97 eV along c.", "Up to 9 eV, the mean ε₂, smoothed, has a peak of 21 at 3.5 eV.", "Light of 589 nm lies above the direct gap, so the index there is the real part of a complex one, which we haven't tested and which can change fast with the wavelength. The mean index rises by 0.7081 from 656 to 486 nm, for an Abbe number of 4.5, which doesn't count, since the crystal absorbs at or near those wavelengths.", "Sunlight (AM1.5G) offers 19.0 mA/cm² above the band gap of 1.82 eV, of which a film 500 nm thick on a mirror, with no reflection at its front, absorbs 15.1. With only the radiative loss of a perfect absorber with that gap, a film's efficiency would be 21.0%.", "Spin–orbit coupling, which is left out, narrows the least direct gap by 0.14 eV, and may move the onsets by as much.", "The remaining notes are on the crystal's structure and ground state.", "Only estimates put some other structures of this formula higher, so one may still be lower. They rest partly on a stored DFT result in ABINIT's r²SCAN, shifted by a fit to the scale of our DFT code's r²SCAN+rVV10, and partly on a structure that a learned potential relaxed, and DFT didn't."]}, "run_times": {"this_property": ["Our DFT code, HSE06 single point with band energies (20 atoms, 32 k-points, bands at 1 k-point): 2.9 min on 32 vCPUs (AMD EPYC).", "Our DFT code, r²SCAN+rVV10 single point with independent-particle optics, 2 runs (20 atoms, 32 k-points): 32 s (1 k-point for the optics, 35 empty bands) and 11 min (91 empty bands) on 4 vCPUs.", "Together these used 2.3 vCPU-hours."]}}